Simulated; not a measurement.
{"molecule": "C2H", "what": "The cross section and rate for the ionisation of ethynyl radical by electrons, with its polarisability, in the gas", "formula": "C2H", "smiles": "[C]#C", "about": "Each species is calculated as one molecule in vacuum, in its lowest form found. Molecules are chosen to fill series, and some have never been made.", "series": ["The ions of hydrocarbon radicals, in the gas"], "method": {"structure": "The lowest form found of the neutral, a doublet, from starts that the learned potential OrbMol-v2 proposed. It was relaxed in ωB97X-D3(BJ), in PySCF.", "cross_section": "The binary-encounter-Bethe (BEB) model of Kim and Rudd (Phys. Rev. A 50, 3954), a formula with no fitted constant, on the binding and kinetic energies of Hartree–Fock orbitals from PySCF 2.15.1. Those are in def2-TZVP. The level with the largest share (98%) of the orbital that ωB97X-D3(BJ)'s ion lacks is moved to ωB97M-V's vertical ionisation energy, as is any that lies above that, and the others keep Hartree–Fock's energies, which are often too deep. The rates depend strongly on those levels, so they're rougher than the peak. It's the total over all the ions that a collision gives, but leaves out excitation followed by autoionisation. Orbitals of like energies are listed together.", "on_G₀W₀'s_levels": "The same sum, on ωB97X-D3(BJ)'s orbitals in that basis, with their binding energies from PySCF's G₀W₀ (density-fitted, by analytic continuation), and with no level moved. Each estimates a band of the photoelectron spectrum, without spin–orbit coupling, though beyond about 20 eV a real band often breaks up into satellites. Levels that DFT puts deeper than 40 eV only keep DFT's energies, and are marked so. A level's make-up is Löwdin's, in the free atoms' orbitals. Each spin has levels of its own, which only roughly stand for the ion's multiplets.", "dipole_and_polarisability": "ωB97M-V without its VV10 term, in PySCF, with all electrons in x2c-TZVPPall and diffuse functions. The polarisability is the electronic part alone, from the dipole in small static fields."}, "checks_against_measurements": ["On 13 measured peak cross sections of main-group molecules (etchants, CO2 and halides of Si, Ga, Ge and Sn), BEB on Hartree–Fock's levels is off by a mean of 1.54 Å² (20.6%), and it misses the limits that were set beforehand (20% in values, 50% in their differences, and 85% of those with the right sign). Its mean signed error is -9.8%, and its largest is 3.71 Å². Its differences between related molecules are 38% off, and 10 of the 11 that are clearly not zero have the right sign. On those 13, BEB on G₀W₀'s levels is off by 22.7%, and misses the limits too. On 7 more (alcohols, oxides of nitrogen and C2H2), which are too few to judge, the two are off by 12.5% and 20.6%, or 16.1% and 19.5% with a rough value for SiMe4.", "The rates, and the cross sections away from the peak, aren't checked.", "On 240 measured photoelectron bands up to 20 eV, of 50 small closed-shell molecules with no metal (matched in order), G₀W₀ is off by a mean of 0.24 eV (1.6%) and at most 1.0 eV, which passes the limit of 3% that was set beforehand. On 58 measured first bands of closed shells, many with heavy atoms, G₀W₀ is off by a mean of 0.15 eV (1.3%) and at most 0.5 eV, which passes the limit of 3% that was set beforehand. Radicals' aren't checked.", "On 16 measured polarisabilities (of hydrides, halides, three metallocenes and OsO4), ωB97M-V is off by a mean of 0.31 Å³ (3.6%), which passes the limit of 6% that was set beforehand, as do its trends. It had no case like this one, so this counts as unchecked."], "vertical_ionisation_energy_eV": {"ωB97M-V": 11.54, "PBE0-D3(BJ)": 11.54, "r²SCAN-D4": 11.47, "B2GP-PLYP-D3(BJ)": 11.59, "CCSD(T)": 11.74}, "Hartree–Fock_orbitals_[binding_eV,kinetic_eV,electrons]": [[11.6, 29.6, 2, "moved to the ionisation energy"], [12.3, 30.8, 2], [16.6, 41.1, 1], [20.0, 34.2, 2], [27.8, 48.1, 1], [28.8, 50.8, 1], [306.3, 435.9, 4]], "BEB_cross_section_Å²": {"12 eV": 0.044, "15 eV": 0.568, "20 eV": 1.4, "30 eV": 2.65, "50 eV": 3.69, "70 eV": 3.91, "100 eV": 3.8, "200 eV": 3.01, "500 eV": 1.76, "1000 eV": 1.07}, "its_peak": {"eV": 74, "Å²": 3.92}, "BEB_rate_coefficient_for_Maxwellian_electrons_m³_per_s": {"kT = 2 eV": {"value": 7.1e-17, "with_the_methods'_highest_and_lowest_ionisation_energies": [6.6e-17, 7.3e-17]}, "kT = 3 eV": {"value": 6.9e-16, "with_the_methods'_highest_and_lowest_ionisation_energies": [6.5e-16, 7e-16]}, "kT = 5 eV": {"value": 4.9e-15, "with_the_methods'_highest_and_lowest_ionisation_energies": [4.7e-15, 5e-15]}, "kT = 10 eV": {"value": 2.7e-14, "with_the_methods'_highest_and_lowest_ionisation_energies": [2.6e-14, 2.7e-14]}}, "on_G₀W₀'s_levels": {"G₀W₀_levels_[binding_eV,kinetic_eV,electrons,make-up]": [[11.7, 30.5, 2, "96% C 2p"], [12.2, 31.3, 2, "95% C 2p"], [14.6, 41.7, 1, "66% C 2p, 27% C 2s"], [18.8, 34.9, 2, "48% C 2p, 30% H 1s"], [24.6, 49.7, 1, "71% C 2s, 20% C 2p"], [25.2, 51.3, 1, "72% C 2s, 20% C 2p"], [280.7, 435.4, 4, "99% C 1s", "DFT's"]], "BEB_cross_section_Å²": {"12 eV": 0.0312, "15 eV": 0.568, "20 eV": 1.48, "30 eV": 2.82, "50 eV": 3.9, "70 eV": 4.12, "100 eV": 4.0, "200 eV": 3.16, "500 eV": 1.85, "1000 eV": 1.12}, "its_peak": {"eV": 73, "Å²": 4.13}, "BEB_rate_coefficient_for_Maxwellian_electrons_m³_per_s": {"kT = 2 eV": 7.2e-17, "kT = 3 eV": 7.1e-16, "kT = 5 eV": 5.1e-15, "kT = 10 eV": 2.8e-14}, "agreement": "Its first level, at 11.66 eV, is 1% above ωB97M-V's vertical ionisation energy. Its peak is 5% above that on Hartree–Fock's levels, and its rate at kT = 3 eV is 3% above theirs."}, "in_ωB97M-V": {"dipole_moment_D": 0.79, "mean_polarisability_Å³": 3.66}, "atoms_in_ωB97X-D3(BJ)_Å": "C 0.000 0.000 0.000; C -1.200 0.007 -0.014; H -2.267 0.014 -0.027", "run_times": ["ωB97X-D3(BJ) relaxations of a neutral species, with its vibrations, and its single points in four functionals and with spin–orbit coupling, and its ions at that structure, its Hartree–Fock orbitals and its dipole in small fields, in PySCF (3 atoms): 70 s on 4 vCPUs (AMD EPYC).", "ωB97X-D3(BJ) single points of a neutral and its cation, with the neutral's Hartree–Fock orbitals and G0W0 levels, in PySCF (3 atoms): 7 s on 4 vCPUs (AMD EPYC)."]}